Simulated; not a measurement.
{"material": "amorphous In₄₇Ga₃₀Sn₂₃ oxide", "nominal_atomic_percent": {"Ga": 11.47, "In": 17.97, "O": 61.76, "Sn": 8.8}, "how_its_cells_were_made": "The learned potential PET-MAD-S 1.6 cooled 6 melts of about 102 atoms (starting temperature 3400 to 3800 K) at 74 to 83 K/ps, with its pressure corrected to DFT's, to 45% of their starting temperature, and then to 300 K in a few ps. VASP, in r²SCAN+rVV10 without spin, then relaxed each glass's atoms and volume at 0 K. Springs kept the hot anions from pairing. So fast a quench leaves more disorder than a real glass has, and the composition may really crystallise or unmix.", "cells": 6, "density": {"method": "The volume that VASP's r²SCAN+rVV10 gave after the learned potential's quench.", "known_error": "It was 4% from the measured density (root mean square) in 45 oxide glasses and dense films.", "g_per_cm3": 6.42}, "thermal_conductivity": {"method": "Calculated by the harmonic theory of Allen and Feldman, in r²SCAN+rVV10 without spin, by our plane-wave PAW DFT code. That relaxed each cell's atoms again at its volume, to 0.003 eV/Å, and found its force constants by perturbation theory, at 500 eV and Γ. They were interpolated to 4×4×4 wavevectors, with the long-ranged forces of the Born charges. A mode's diffusivity sums its couplings to the others by the heat flux, and we gave that sum's delta function a Gaussian's standard deviation of 1 meV, which is four spacings of the lower half of the modes. The modes have Bose–Einstein statistics, and the structure is frozen at every temperature. Anharmonicity, the long free paths of sound waves, any electrons' heat and a film's interfaces are left out.", "known_error": "It usually reads low, and it failed its check on films. For about 55 bulk oxide glasses at room temperature, it gave a median 0.8 of the measured value, and 0.65 to 1.1 for eight in ten. About a quarter of those were measured as diffusivities, which we multiplied by our own heat capacities. For 19 oxide and nitride films the median was 0.8 too, but that range was 0.5 to 1.6, and it predicted the changes between one laboratory's films no better than assuming none. In–Zn and In–Ga–Zn oxides read 0.45 to 0.75, and no oxide of Hf or Zr could be checked. Other temperatures are nearly unchecked, and the cold values can be much lower still, as Si₃N₄'s was at 100 K.", "numerical_tests": "In tests on three to fourteen oxide cells each, other k-points, a higher cutoff or HSE06 moved the value at 300 K by under 2%. Twice the atoms moved Al₂O₃'s by 2%, and SiO₂'s by −1 ± 8%. VASP's force constants, with our own sum, agreed within 3% in two cells.", "at_300_k_w_per_m_k": 0.808, "its_standard_error_over_the_cells": 0.009, "by_cell_at_300_k_w_per_m_k": {"1": 0.84, "2": 0.81, "3": 0.816, "4": 0.772, "5": 0.798, "6": 0.809}, "thermal_diffusivity_at_300_k_mm2_per_s": 0.322, "by_temperature_w_per_m_k": {"100 K": 0.448, "150 K": 0.592, "200 K": 0.691, "250 K": 0.76, "300 K": 0.808, "400 K": 0.866, "500 K": 0.898, "600 K": 0.916}}, "minimum_thermal_conductivity": {"method": "Cahill and Pohl's formula, for comparison, with the speeds of sound from Voigt's averages of VASP's r²SCAN+rVV10 elastic constants. For those a learned potential proposed how the ions follow a strain.", "known_error": "For about 75 oxides and nitrides, the value at 300 K was a median 1.0 times the measured one, and 0.7 to 1.6 for eight in ten. Such cells' Young's moduli average about a fifth under the measured ones, so the speeds are probably a tenth low.", "longitudinal_and_transverse_speeds_km_per_s": [5.2, 2.67], "at_300_k_w_per_m_k": 0.96, "at_high_temperature_w_per_m_k": 1.1}, "thermodynamics": {"method": "Our harmonic sums over the same r²SCAN+rVV10 modes of our DFT code, at constant volume.", "known_error": "They weren't checked against measurements. They leave out anharmonicity, expansion, the glass transition and the configurational entropy.", "heat_capacity_j_per_g_k": {"100 K": 0.17, "150 K": 0.25, "200 K": 0.312, "250 K": 0.358, "300 K": 0.391, "400 K": 0.434, "500 K": 0.458, "600 K": 0.472}, "vibrational_entropy_at_300_k_j_per_k_and_mole_of_atoms": 20.8, "zero_point_energy_mev_per_atom": 65.5}, "vibrations": {"method": "Our sums over the same harmonic r²SCAN+rVV10 modes and Allen–Feldman diffusivities of our DFT code, with the cells pooled. A participation ratio is 1 where all atoms share a mode's energy equally.", "known_error": "They weren't checked against measurements. In four cells of various glasses, VASP's wavenumbers agreed within about 5 cm⁻¹ (root mean square). So small a cell describes the lowest band poorly, and overstates a localised mode's participation ratio.", "columns": ["per cent of the modes", "their mean diffusivity in mm²/s", "per cent of the conductivity at 300 K", "their mean participation ratio at Γ", "per cent of the infrared intensity at Γ, by the Born charges of every cell"], "by_wavenumber_per_cm": {"0 to 50": [1.6, 0.884, 5.7, 0.14, 0.3], "50 to 100": [8.4, 0.495, 16.6, 0.27, 1.2], "100 to 150": [11.0, 0.429, 18.6, 0.32, 2.2], "150 to 200": [10.0, 0.383, 14.6, 0.38, 4.2], "200 to 250": [9.0, 0.306, 10.1, 0.39, 6.2], "250 to 300": [7.9, 0.248, 6.9, 0.37, 7.8], "300 to 350": [6.6, 0.211, 4.6, 0.33, 8.0], "350 to 400": [5.7, 0.224, 4.0, 0.26, 11.2], "400 to 450": [5.8, 0.24, 4.1, 0.25, 12.7], "450 to 500": [6.0, 0.246, 4.0, 0.25, 12.9], "500 to 550": [6.2, 0.245, 3.7, 0.26, 10.6], "550 to 600": [5.6, 0.232, 2.9, 0.24, 7.4], "600 to 650": [4.8, 0.202, 2.0, 0.2, 5.8], "650 to 700": [4.7, 0.159, 1.3, 0.15, 4.0], "700 to 750": [4.0, 0.112, 0.7, 0.1, 3.1], "750 to 800": [2.1, 0.049, 0.2, 0.05, 1.7], "800 to 850": [0.5, 0.018, 0.0, 0.02, 0.5]}}, "dielectric_response": {"method": "Perturbation theory in r²SCAN+rVV10 by our DFT code, on a shifted 2×2×2 mesh, with the ions' part from the harmonic modes at Γ. One soft mode can dominate that part in a cell, so these are medians over every cell.", "known_error": "These weren't themselves checked against measurements. In 356 oxide cells both constants were a median 2% above those of a method in VASP, whose static constant erred by about 25% against measured oxides. That one was 1.6 to 1.8 times too high for five of nine films with much La or Zr, and only 0.4 to 0.6 of the four highest measured constants, those of Nb₂O₅, SrTa₂O₆, LaLuO₃ and a bismuth borate.", "electronic_dielectric_constant": 4.22, "static_dielectric_constant": 15.0, "mean_born_charges_e": {"Ga": 2.99, "In": 3.31, "O": -2.09, "Sn": 4.02}}, "run_times": ["r²SCAN+rVV10 relaxation, perturbation theory with a field and Allen–Feldman sums in our DFT code, 6 runs (102 atoms): 617 to 762 s each on 16 vCPUs (AMD EPYC)."]}